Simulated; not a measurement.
{"formula": "UVO5", "space_group": "Pbcm", "property": "lattice thermal conductivity", "of": {"temperature_K": 600}, "method": {"name": "the phonons' Boltzmann equation with three-phonon, four-phonon and isotope scattering but none by spins, and wave-like tunnelling between branches, on forces from r²SCAN+U", "program": "The DFT code, phono3py 4.13 and FourPhonon 1.3, with our own scripts for the force constants"}, "notes": ["The conductivity is a mean over directions, for the perfect lattice as it is at 0 K, whether or not that survives to this temperature.", "The forces are those of the antiferromagnetic state that was calculated, at 0 K. Heat that the spins carry is left out, and so is their scattering of phonons. That scattering would lower the lattice's part, above all where the spins are disordered. In our test at 300 K, MnF₂, MnO and MnTe, and NiO and Fe₂O₃ with a U, came out at 0.7 to 1.4 times their measured conductivities, but Cr₂O₃ at 3.4 times.", "The strongest bonds set the cubic forces' share, which says little of a loosely held atom.", "The carriers' medians are weighted by the heat that each mode carries, and that of the free path needn't be the product of the other two. These medians follow whichever modes still carry the heat, so more scattering can raise them.", "The carriers' speed along a direction is only its part that way, and the figures that name no direction are of the mean.", "Branches are counted from the lowest at each wavevector.", "The phonons' mesh has 231 wavevectors, and a listed mode's share of the heat is that of all its equivalent wavevectors together. The modes nearest Γ also stand for the longer waves that the mesh misses, so their shares, and those of the lowest frequencies, depend on the mesh.", "Tunnelling between branches is in the conductivity, and is left out of the shares of the heat and of the medians.", "The heat capacity and the diffusivity too are the vibrations' alone.", "Wavevectors q are in the reciprocal axes of the conventional cell.", "The vibrations are calculated without spin–orbit coupling, which can shift them with such heavy atoms.", "The remaining notes are on the crystal's structure and ground state.", "The ground state's moments on uranium are the spins alone, without the orbital moments that spin–orbit coupling brings. The real moments on uranium, and their order, may be quite different, or they may vanish.", "In our tests on UO₂, CeO₂ and CeF₃, the gap in r²SCAN+U was about 1 to 3 eV too narrow (against the measured gaps in Chen and Kaltsoyannis, J. Phys. Chem. C 126, 11426, 2022; Lukens et al., Chemical Science, 2023; and Itoh et al., Journal of Luminescence, 2009).", "With spin–orbit coupling a gap in r²SCAN+U is usually too narrow, so it needn't be nearer the real one than the gap without.", "r²SCAN+U can choose the wrong magnetic order, or give one to a crystal that really has none."], "caution": "Some of these results are doubtful; see the notes after them.", "values": {"conductivity_W_per_m_K": 3.4, "conductivity_by_axis_W_per_m_K": {"a": 4.7, "b": 1.9, "c": 3.6}, "isotopically_pure_conductivity_W_per_m_K": 3.4, "conductivity_in_100_nm_grains_W_per_m_K": 3.0, "conductivity_by_axis_within_one_100_nm_grain_W_per_m_K": {"a": 4.1, "b": 1.7, "c": 3.2}, "frequency_below_which_heat_is_carried_in_100_nm_grains_cm-1": {"50%": 80, "90%": 361}, "percent_of_heat_by_the_lowest_three_branches_in_100_nm_grains": 36, "lattice_thermal_diffusivity_mm2_per_s": 1.2, "isochoric_heat_capacity_MJ_per_m3_K": 2.9, "heat_carriers": {"median_free_path_nm": 12, "median_speed_km_per_s": 2.9, "median_lifetime_ps": 2.6, "percent_of_heat_capacity_that_carries_half_the_heat": 1.5}, "heat_carriers_along_the_best_direction": {"median_speed_km_per_s": 3.7, "median_lifetime_ps": 2.6, "percent_of_heat_capacity_that_carries_half_the_heat": 0.76}, "heat_carriers_along_the_worst_direction": {"median_speed_km_per_s": 2.0, "median_lifetime_ps": 3.6, "percent_of_heat_capacity_that_carries_half_the_heat": 0.35}, "frequency_below_which_heat_is_carried_cm-1": {"50%": 75, "90%": 323}, "percent_of_heat_by_frequency_cm-1": {"0 to 100": 66, "100 to 200": 19, "200 to 300": 4, "300 to 400": 4, "400 to 500": 2, "500 to 600": 0, "600 to 700": 2, "over 700": 3}, "percent_of_heat_by_branch": {"1": 21, "2": 15, "3": 7, "4": 5, "5": 7, "6": 6, "7 to 84": 39}, "modes_that_carry_the_most_heat": [{"branch": 1, "at": "q = (1/11, 0, 1/7)", "equivalent_wavevectors": 4, "frequency_cm-1": 29, "speed_km_per_s": 3.3, "lifetime_ps": 20, "percent_of_heat": 2.4}, {"branch": 1, "at": "q = (1/11, 0, 0)", "equivalent_wavevectors": 2, "frequency_cm-1": 15, "speed_km_per_s": 2.1, "lifetime_ps": 75, "percent_of_heat": 2.1}, {"branch": 2, "at": "q = (0, 0, 1/7)", "equivalent_wavevectors": 2, "frequency_cm-1": 25, "speed_km_per_s": 3.6, "lifetime_ps": 28, "percent_of_heat": 2.0}, {"branch": 2, "at": "q = (1/11, 0, 0)", "equivalent_wavevectors": 2, "frequency_cm-1": 17, "speed_km_per_s": 2.3, "lifetime_ps": 56, "percent_of_heat": 1.9}, {"branch": 1, "at": "q = (0, 1/3, 0)", "equivalent_wavevectors": 2, "frequency_cm-1": 18, "speed_km_per_s": 2.1, "lifetime_ps": 46, "percent_of_heat": 1.8}, {"branch": 1, "at": "q = (0, 0, 1/7)", "equivalent_wavevectors": 2, "frequency_cm-1": 15, "speed_km_per_s": 2.2, "lifetime_ps": 58, "percent_of_heat": 1.6}, {"branch": 1, "at": "q = (0, 1/3, 1/7)", "equivalent_wavevectors": 4, "frequency_cm-1": 23, "speed_km_per_s": 2.1, "lifetime_ps": 27, "percent_of_heat": 1.5}, {"branch": 2, "at": "q = (1/11, 1/3, 1/7)", "equivalent_wavevectors": 8, "frequency_cm-1": 53, "speed_km_per_s": 3.9, "lifetime_ps": 4.2, "percent_of_heat": 1.4}], "heat_capacity_weighted_anharmonic_linewidth_percent_of_frequency": 5.9, "cubic_forces_at_classical_thermal_displacements_percent_of_harmonic": 20, "four_phonon_percent_of_heat_carrying_phonons_scattering": 14, "tunnelling_percent_of_conductivity": 23}, "structure": {"cell": {"a": 4.14, "b": 12.382, "c": 7.207}, "sites": [["U", "4d", -0.0139, 0.026, 0.25], ["V", "4c", 0.1173, 0.25, 0], ["O", "4c", 0.4995, 0.25, 0], ["O", "4d", -0.025, 0.7171, 0.25], ["O", "4d", 0.513, 0.526, 0.25], ["O", "8e", -0.0176, 0.6037, 0.541]], "relaxed_in": "r²SCAN+U (U = 1 eV on uranium and 1 eV on V)", "starting_structure": "a measured one from the Crystallography Open Database"}, "ground_state": {"method": "r²SCAN+U", "program": "dft", "energy_above_hull_meV_per_atom": 0, "magnetic_order": "antiferromagnetic"}, "notes_on_the_results": {"notes": ["The force constants were fitted to the forces in 24 randomly displaced supercells, with Born charges found by perturbation theory with PBEsol+U, on the crystal as relaxed in that, with a U of 4 eV on uranium and 2.4 eV on V.", "The conductivity would be 22% higher without four-phonon scattering, and 2% lower in the relaxation-time approximation.", "Our own correction for the longest sound waves, which phono3py's mesh samples poorly, gives 7% of the conductivity.", "The grains' walls are taken to scatter every phonon. The conductivity in grains includes 0.78 W/(m K) of tunnelling, which was calculated again with the walls' scattering added to the modes' widths. The values by axis within one grain include tunnelling.", "Tunnelling isn't calculated again for the mean values without four-phonon scattering and with one isotope of each element, but is held at 0.78 W/(m K).", "By the fitted force constants, the lowest optical mode at Γ is 46 cm⁻¹, moving the atoms mostly along a, with 88% of its kinetic energy on U and 11% on O; and the lowest mode of the waves that double the cell, at q = (0, 1/2, 0), is 28 cm⁻¹, moving the atoms mostly along a, with 69% of its kinetic energy on U, 20% on O and 11% on V. Under 40 cm⁻¹ the fit can be off by tens of cm⁻¹, and can hide a weak instability. A mode can be low because its atoms are heavy, so these shares needn't show which atom is held most loosely.", "At 600 K its phonons are strongly damped. Heat then also shifts their frequencies, which is left out, and can change the value by a third or more.", "A separate calculation of its harmonic spectrum, by frozen waves, found no imaginary mode at its own wavevectors.", "The remaining notes are on the crystal's structure and ground state.", "The ground state's band edges weren't searched for again with spin–orbit coupling, so its gap with that may be too wide."], "on_the_method": {"known_error": "In our test of r²SCAN near 300 K on 7 crystals with such strongly damped phonons, it was typically a factor of 1.4 from the measured value, and mostly too low. None of those was a metal or a magnet, or held hydrogen."}}, "run_times": {"this_property": ["Drawing of randomly displaced supercells: 3 s on 4 vCPUs (AMD EPYC).", "r²SCAN+U single point, 20 runs (spin-polarised): from 22 min (280 atoms, 2 k-points) to 2.7 h (280 atoms, 2×2×2 k-mesh) on 32 vCPUs, summing to 15 h.", "r²SCAN+U single point, 10 runs (spin-polarised): from 26 min (168 atoms, 4 k-points) to 69 min (224 atoms, 3 k-points) on 16 vCPUs (AMD EPYC), summing to 7.1 h.", "PBEsol+U single point, 3 runs (56 atoms, spin-polarised): from 52 s (18 k-points) to 93 s (72 k-points) on 16 vCPUs (AMD EPYC), summing to 3.3 min.", "PBEsol+U search for the lowest filling of the orbitals (56 atoms, 4 k-points, spin-polarised, light settings): 3.1 min on 16 vCPUs (AMD EPYC).", "PBEsol+U relaxation (56 atoms, 18 k-points, spin-polarised, 7 steps): 3.5 min on 16 vCPUs (AMD EPYC).", "PBEsol+U single point with band energies, 2 runs (56 atoms, 72 k-points, spin-polarised): 2.5 min (bands at 14 k-points) and 7.0 min (bands at 61 k-points) on 16 vCPUs (AMD EPYC).", "PBEsol+U DFPT permittivity and Born charges with their ground state (56 atoms, 24 k-points, 96-point k-mesh for the field's response in a reduced basis, spin-polarised): 16 min on 32 vCPUs (AMD EPYC).", "phono3py and FourPhonon, phonon Boltzmann transport with three-phonon scattering and randomly sampled four-phonon processes, after a fit of force constants to given forces (28 atoms, 231 three-phonon q-points): 6.1 min on 16 vCPUs (AMD EPYC).", "Together these used 601 vCPU-hours."]}}